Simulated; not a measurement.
{"material": "amorphous Ge₃₂Se₆₈", "family": "selector and phase-change alloys", "design": {"base": "Se", "second": "Ge", "second_percent": 32, "third": null, "third_percent": 0, "fourth": null, "fourth_percent": 0}, "nominal_atomic_percent": {"Ge": 32.0, "Se": 68.0}, "method": "One cell of this glass, which learned potentials quenched from the melt and DFT then relaxed. One cell's values scatter about the glass's. The melts were cooled under a load, which was chosen to bring six trial glasses near their measured densities. So fast a quench leaves more disorder than a real glass has, and the composition may really crystallise or unmix. VASP then calculated the cells in r²SCAN+rVV10 at one k-point, without spin. A cell counts as relaxed if no force is over 0.15 eV/Å. A learned potential proposes how the ions follow a strain or a field, and directions in which it slides are pinned. That can leave one cell's modulus a fifth too high. The moduli are Voigt's averages, an upper bound. Neighbours are counted within 0.4 Å of the sum of their covalent radii but not across four-membered rings, and their means are over the atoms. The mean bond length averages each kind of bond's median. The formation energy is from the elements' crystals and molecules, whose runs had their own cutoff and k-meshes, with no correction. The electrons' responses are plain r²SCAN's. The spectrum is of independent electrons on a finer mesh, with the empty bands raised by HSE06's shift. Tauc's line is fitted where α is 100,000 to 400,000 per cm. The index is at 1550 nm, from that spectrum alone. The index leaves out the defects' absorption, below the Tauc gap or under 0.25 eV in r²SCAN. A nearly gapless cell's index can be a fifth from the others'.", "check_against_measurements": {"summary": "Against measurements on chalcogenide films and glasses, this method's mean error, and its root-mean-square error in a change, were: density 3% low and 4% (32 cases, and 1 with no value); Young's modulus 14% low and 20% (32 cases); index 7% high and 11% (18 cases); dielectric constant κ 4% high and 24% (8 cases, and 2 with no value); Tauc gap 22% low and 29% (27 cases). Over amorphous materials of all sorts, they were 1% high and 2% for 50 bond lengths, and 1% high and 13% for 53 coordination numbers. Between like materials the Tauc gap did no better than predicting no change. There were too few cases to judge dielectric constant κ. No formation energy or thermal conductivity was compared.", "properties": {"density": {"bar": "met", "least_change_taken_as_resolved": "10%"}, "Young's modulus": {"bar": "missed, with an error in a change of 20%, against a bar of 13% and 44% for predicting no change", "least_change_taken_as_resolved": "22%"}, "refractive index": {"bar": "missed, with an error in a change of 11%, against a bar of 3.5% and 22% for predicting no change", "least_change_taken_as_resolved": "13%"}, "mean bond length": {"bar": "missed, with an error in a change of 2.7% among films, against a bar of 2% and 22% for predicting no change", "least_change_taken_as_resolved": "4%"}, "mean coordination number": {"bar": "missed, with an error in a change of 13% (15% among films), against a bar of 10% and 69% for predicting no change", "least_change_taken_as_resolved": "17%"}}, "failed": {"Tauc gap, between like materials": "an error in a change of 29%, against a bar of 9% and 24% for predicting no change"}}, "atoms_in_the_cell": {"Ge": 32, "Se": 68}, "density_g_per_cm3": 4.153, "youngs_modulus_gpa": 14.895, "mean_coordination": 2.64, "mean_bond_length_angstrom": 2.379, "formation_energy_ev_per_atom": -0.193, "bulk_modulus_gpa": 10.043, "shear_modulus_gpa": 5.944, "failures": [], "structure_from_the_learned_potential": {"cubic_cell_side_angstrom": 14.481, "positions_angstrom": {"Ge": [[6.651, 8.331, 10.877], [11.561, 7.724, 4.723], [3.637, 5.602, 2.567], [6.563, 10.355, 7.09], [4.562, 12.635, 5.049], [2.973, 3.072, 4.476], [10.887, 4.248, 5.265], [13.998, 4.41, 14.212], [10.939, 13.336, 2.338], [12.391, 3.786, 8.442], [6.066, 5.592, 8.521], [13.212, 10.571, 13.057], [14.253, 6.725, 6.912], [13.085, 10.927, 6.072], [8.503, 0.293, 3.186], [3.058, 10.963, 2.256], [7.945, 11.355, 9.715], [5.871, 7.266, 5.152], [2.256, 0.73, 6.343], [0.347, 9.565, 7.27], [0.097, 12.805, 8.57], [14.315, 4.382, 2.738], [12.782, 4.056, 11.434], [8.71, 6.201, 3.165], [9.23, 0.51, 14.201], [4.566, 3.834, 10.523], [10.536, 9.082, 13.651], [4.632, 1.396, 12.657], [3.981, 12.903, 0.127], [8.025, 7.313, 14.129], [1.148, 12.09, 12.109], [7.78, 14.418, 11.564]], "Se": [[2.275, 13.146, 1.737], [7.953, 8.081, 4.417], [2.303, 1.619, 12.335], [10.83, 6.291, 6.461], [8.803, 10.179, 7.868], [1.634, 9.322, 1.272], [5.872, 5.143, 6.169], [11.448, 14.416, 0.285], [2.967, 5.903, 0.313], [10.85, 6.951, 2.586], [5.054, 8.57, 6.943], [12.607, 9.08, 0.316], [4.517, 7.661, 3.239], [0.347, 5.089, 12.127], [8.678, 12.539, 2.333], [3.025, 10.886, 4.621], [7.486, 5.611, 1.212], [12.399, 11.975, 8.128], [1.729, 5.149, 4.148], [3.95, 13.7, 7.076], [14.278, 12.448, 14.005], [13.052, 2.168, 10.027], [5.326, 3.654, 12.754], [5.482, 11.392, 9.122], [5.103, 0.514, 0.268], [8.008, 13.069, 13.484], [0.491, 13.837, 10.621], [6.419, 3.338, 9.132], [8.253, 1.843, 1.404], [6.794, 0.814, 4.75], [3.496, 12.009, 12.467], [5.187, 11.134, 1.205], [8.774, 4.062, 4.203], [10.795, 2.702, 7.065], [7.814, 7.028, 9.262], [11.892, 3.533, 13.549], [4.616, 9.412, 10.097], [13.275, 8.187, 8.488], [1.902, 7.81, 6.791], [2.616, 2.46, 10.154], [7.87, 10.192, 11.742], [0.392, 9.933, 11.487], [14.441, 4.429, 7.375], [0.073, 0.207, 7.08], [10.656, 0.342, 4.189], [11.072, 10.728, 12.037], [9.07, 1.809, 12.212], [13.678, 12.7, 4.535], [12.659, 3.217, 3.94], [9.964, 6.925, 12.831], [6.027, 7.133, 12.814], [6.782, 11.792, 5.299], [8.6, 9.434, 0.544], [5.582, 0.289, 10.762], [3.359, 2.813, 6.785], [4.778, 3.564, 2.992], [13.834, 6.175, 1.311], [3.345, 8.185, 0.048], [11.027, 9.961, 5.304], [12.735, 11.798, 2.588], [8.858, 13.485, 9.641], [0.708, 2.854, 1.121], [1.759, 11.145, 8.286], [13.862, 7.413, 4.614], [11.511, 5.408, 9.943], [4.992, 14.405, 3.491], [4.038, 6.012, 9.709], [1.631, 1.194, 4.072]]}}, "structure_relaxed_by_dft": {"cubic_cell_side_angstrom": 14.544, "positions_angstrom": {"Ge": [[6.226, 8.562, 10.938], [11.608, 7.787, 4.686], [3.669, 5.775, 2.674], [6.538, 10.63, 7.174], [4.592, 12.722, 4.981], [2.991, 3.1, 4.501], [10.892, 4.346, 5.272], [14.074, 4.395, 14.271], [11.108, 13.295, 2.395], [12.47, 3.818, 8.414], [5.936, 5.716, 8.684], [13.22, 10.542, 12.899], [14.33, 6.752, 6.85], [13.201, 10.917, 6.051], [8.689, 0.169, 3.377], [2.908, 11.135, 2.203], [7.972, 11.549, 9.69], [5.773, 7.535, 5.385], [2.282, 0.678, 6.294], [0.421, 9.562, 7.247], [0.194, 12.791, 8.521], [14.342, 4.425, 2.763], [12.946, 4.018, 11.424], [8.629, 6.302, 3.259], [9.305, 0.461, 14.445], [4.559, 3.724, 10.525], [10.531, 9.045, 13.633], [4.841, 1.315, 12.707], [3.978, 12.941, 0.013], [7.919, 7.427, 14.231], [1.234, 12.034, 12.056], [8.025, 14.381, 11.725]], "Se": [[2.153, 13.275, 1.474], [7.925, 8.169, 4.531], [2.497, 1.338, 12.37], [10.919, 6.383, 6.472], [8.796, 10.299, 7.858], [1.53, 9.413, 1.272], [5.705, 5.362, 6.305], [11.562, 14.454, 0.38], [2.971, 6.03, 0.422], [10.802, 6.954, 2.613], [5.03, 8.798, 7.273], [12.666, 9.059, 0.14], [4.333, 7.856, 3.477], [0.469, 4.975, 12.189], [8.816, 12.522, 2.431], [2.781, 11.243, 4.563], [7.366, 5.753, 1.323], [12.55, 11.94, 8.147], [1.711, 5.147, 4.186], [4.027, 13.782, 7.045], [14.26, 12.46, 13.827], [13.167, 2.162, 9.959], [5.345, 3.615, 12.771], [5.838, 12.146, 8.838], [5.217, 0.419, 0.275], [8.156, 13.059, 13.7], [0.699, 13.82, 10.539], [6.435, 3.412, 9.099], [8.361, 1.76, 1.634], [6.985, 0.678, 4.96], [3.582, 11.849, 12.468], [5.104, 11.233, 1.292], [8.732, 4.157, 4.316], [10.79, 2.803, 7.086], [7.604, 7.156, 9.523], [12.01, 3.49, 13.528], [4.157, 9.177, 10.257], [13.378, 8.203, 8.464], [1.934, 7.792, 6.735], [2.748, 2.162, 10.173], [7.687, 10.335, 11.701], [0.404, 9.914, 11.386], [14.496, 4.444, 7.298], [0.102, 0.149, 7.054], [10.897, 0.162, 4.319], [11.05, 10.605, 11.918], [9.115, 1.803, 12.492], [13.808, 12.721, 4.542], [12.658, 3.274, 3.956], [9.836, 6.89, 12.928], [5.903, 7.34, 13.016], [6.614, 11.491, 4.985], [8.678, 9.516, 0.531], [5.853, 0.219, 10.835], [3.318, 2.798, 6.807], [4.821, 3.722, 3.106], [13.844, 6.184, 1.295], [3.295, 8.31, 0.067], [11.117, 10.032, 5.253], [12.975, 11.822, 2.548], [9.317, 13.474, 9.956], [0.659, 2.855, 1.18], [1.866, 11.151, 8.193], [13.921, 7.492, 4.552], [11.687, 5.435, 9.976], [5.198, 0.052, 3.574], [3.902, 5.914, 9.94], [1.746, 1.168, 4.002]]}}, "run_times": ["melt and quench on a learned NEP in LAMMPS, and an anneal on PET-MAD-S 1.6, 6 runs (100 atoms): 703 to 922 s each on 4 vCPUs (Intel Xeon).", "r²SCAN+rVV10 relaxation in VASP, 6 runs (100 atoms): 355 to 1,779 s each on 16 vCPUs (AMD EPYC, Intel Xeon).", "r²SCAN response to a field in VASP, 4 runs (100 atoms): 1,090 to 2,233 s each on 16 vCPUs (AMD EPYC, Intel Xeon).", "r²SCAN+rVV10 force constants in VASP, 4 runs (100 atoms): 424 to 701 s each on 16 vCPUs (AMD EPYC, Intel Xeon).", "r²SCAN+rVV10 elastic constants in VASP, 6 runs (100 atoms): 598 to 1,187 s each on 16 vCPUs (AMD EPYC, Intel Xeon).", "HSE06 levels in VASP, 4 runs (100 atoms): 159 to 283 s each on 16 vCPUs (AMD EPYC, Intel Xeon).", "r²SCAN optical spectrum in VASP, 4 runs (100 atoms): 436 to 588 s each on 16 vCPUs (AMD EPYC, Intel Xeon)."]}